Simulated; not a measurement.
{"formula": "Na2CuSiS4", "space_group": "I-4", "property": "effective masses", "method": {"name": "r²SCAN without spin–orbit coupling or phonons, as the bare bands' conductivity masses, averaged over each edge's carriers at 300 K", "program": "The DFT code and BoltzTraP2 26.3.1", "known_error": "We have no test on magnets or on bands as narrow as its holes', whose masses depend strongly on the functional, and whose real carriers often hop as small polarons."}, "notes": ["A carrier's mass is the harmonic mean over directions.", "The distance to the next band is the least at one k-point, among the states within 0.1 eV of the edge.", "A density-of-states mass is that of one band with both spins which would hold as many carriers.", "The moments are held in their order, which a real crystal may have lost at 300 K. Another order, even of nearly the same energy, can halve or double a heavy mass.", "Coordinates of k are in the reciprocal axes of the conventional cell.", "The remaining notes are on the crystal's structure and ground state.", "r²SCAN can choose the wrong magnetic order, or give one to a crystal that really has none."], "caution": "Some of these results are doubtful; see the notes after them.", "values": {"electron_mass_mₑ": 2.5, "electron_masses_by_direction_mₑ": {"in the ab plane": 3.4, "along c": 1.6}, "electron_density_of_states_mass_mₑ": 2.0, "effective_density_of_conduction_states_at_300_K_per_cm3": 7e+19, "conduction_bottom_at": "near k = (0, 0, 0.37)", "distance_to_the_next_conduction_band_of_its_spin_eV": 3.49, "distance_to_the_conduction_bottom_of_the_other_spin_eV": 3.24, "hole_mass_mₑ": 3.2, "hole_masses_by_direction_mₑ": {"in the ab plane": 3.8, "along c": 2.5}, "hole_density_of_states_mass_mₑ": 3.5, "effective_density_of_valence_states_at_300_K_per_cm3": 1.7e+20, "valence_top_at": "zone-boundary point k = (0, 0, 1)", "distance_to_the_next_valence_band_of_its_spin_eV": 0.0, "distance_to_the_valence_top_of_the_other_spin_eV": 0.06}, "structure": {"cell": {"a": 6.546, "c": 7.656}, "sites": [["Na", "2a", 0, 0, 0], ["Na", "2c", 0, 0.5, 0.25], ["Cu", "2b", 0, 0, 0.5], ["Si", "2d", 0, 0.5, 0.75], ["S", "8g", 0.169, 0.2791, 0.6048]], "relaxed_in": "r²SCAN", "starting_structure": "a calculated one from the Open Quantum Materials Database"}, "ground_state": {"method": "r²SCAN", "program": "dft", "energy_above_hull_meV_per_atom": 42, "magnetic_order": "ferromagnetic"}, "notes_on_the_results": {"notes": ["The gap of these bands, 0.44 eV, is well under HSE06's, 1.49, but HSE06 can overstate the gaps of such compounds, so either may be the nearer.", "The remaining notes are on the crystal's structure and ground state.", "Without a U, the gap in r²SCAN of a compound with moments on an open d shell can be several times too narrow."]}, "run_times": {"this_property": ["r²SCAN single point with band energies, 5 runs (8 atoms, 256 k-points, spin-polarised): from 16 s (bands at 287 k-points) to 45 s (bands at 320 k-points) on 16 vCPUs, summing to 2.2 min.", "r²SCAN single point with band energies (8 atoms, 256 k-points, bands at 1 k-point, spin-polarised): 18 s on 4 vCPUs (Intel Xeon).", "BoltzTraP2, band interpolation and Boltzmann transport (8 atoms, 6 bands, 553 irreducible k-points): 9 s on 4 vCPUs (AMD EPYC).", "Together these used 37 vCPU-minutes."]}}